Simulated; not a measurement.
{"formula": "Sc2O2Se", "space_group": "P6_3/mmc", "property": "elastic stiffness", "method": {"name": "r²SCAN, from the stresses under strains of about 1% with the atoms relaxed, at 0 K", "program": "dft", "known_error": "In our tests of r²SCAN on semiconductors and insulators without moments, the bulk modulus was typically 6% from the measured one (167 crystals), and the shear modulus 4%, mostly too high (57)."}, "notes": ["The constants are the independent ones, in Voigt's notation, with x along a and y in the plane of a and b.", "The first three moduli are a polycrystal's, as Hill's means of Reuss's and Voigt's bounds, and they give the sound speeds and the Debye temperature. The hydrostatic bulk modulus is a single crystal's, in the limit of zero pressure. The minimum conductivity is Cahill's estimate of what vibrations alone would carry in the same solid fully disordered, at high temperature, and isn't the crystal's.", "An elastically stable crystal can still have unstable vibrations.", "The remaining notes are on the crystal's structure and ground state.", "The gap in r²SCAN is typically 20 to 30% too narrow, by our tests."], "values": {"bulk_modulus_GPa": 138, "shear_modulus_GPa": 71.7, "young_modulus_GPa": 183, "poisson_ratio": 0.28, "elastically_stable": true, "elastic_constants_GPa": {"C11": 221, "C12": 99.4, "C13": 89.4, "C33": 249, "C44": 82.1}, "density_g_per_cm3": 4.66, "hydrostatic_bulk_modulus_GPa": 138, "bulk_modulus_bounds_GPa": [138, 138], "shear_modulus_bounds_GPa": [71.0, 72.4], "universal_anisotropy_index": 0.1, "bulk_over_shear_modulus": 1.93, "young_moduli_along_x_y_z_GPa": [164, 164, 199], "linear_compressibilities_along_x_y_z_per_TPa": [2.5, 2.5, 2.22], "longitudinal_sound_speed_km_per_s": 7.08, "transverse_sound_speed_km_per_s": 3.92, "mean_sound_speed_km_per_s": 4.37, "debye_temperature_K": 536, "minimum_lattice_thermal_conductivity_W_per_m_K": 1.4}, "structure": {"cell": {"a": 3.581, "c": 12.879}, "sites": [["Sc", "4f", "1/3", "2/3", 0.1022], ["O", "4f", "1/3", "2/3", 0.5633], ["Se", "2b", 0, 0, 0.25]], "relaxed_in": "r²SCAN", "starting_structure": "a calculated one, made by putting other elements into a structure from the Materials Project or the Crystallography Open Database and relaxing it with the learned potential PET-OMat"}, "ground_state": {"method": "r²SCAN", "program": "dft", "energy_above_hull_meV_per_atom": 0, "magnetic_order": "none"}, "run_times": {"this_property": ["r²SCAN relaxation in a fixed cell for the elastic constants, 2 runs (10 atoms, 192 k-points, 4 steps): 14 to 15 s each on 4 vCPUs (AMD EPYC).", "r²SCAN relaxation in a fixed cell for the elastic constants, 2 runs (10 atoms, 192 k-points, 4 steps): 11 to 14 s each on 16 vCPUs (AMD EPYC).", "Together these used 8.6 vCPU-minutes."]}}